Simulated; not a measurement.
{"formula": "SrAg2AlSi", "space_group": "Imm2", "property": "plasma frequency and Fermi velocity", "method": {"name": "r²SCAN", "program": "The DFT code and BoltzTraP2 26.3.1", "known_error": "In our tests on 28 metals, its plasma frequencies missed the measured ones by 13% in the median and were mostly too high, most of all in the magnets Fe and FeSn, at 1.7 and 2.6 times the measured."}, "notes": ["BoltzTraP2 interpolated the bands from 322 irreducible k-points. The sums over the Fermi surface are at 300 K, without spin–orbit coupling. The plasma frequency is Drude's, unscreened. All electrons are taken to have one mean free path λ, which isn't calculated. Correlations that make electrons heavier are left out."], "structure": {"cell": {"a": 4.199, "b": 4.424, "c": 11.393}, "sites": [["Sr", "2a", 0, 0, 0], ["Ag", "2a", 0, 0, 0.3902], ["Ag", "2b", 0, 0.5, 0.7282], ["Al", "2b", 0, 0.5, 0.2466], ["Si", "2a", 0, 0, 0.6148]], "relaxed_in": "r²SCAN", "starting_structure": "a calculated one from the Alexandria database"}, "values": {"plasma_frequency_eV": 4.73, "rms_fermi_velocity_1e5_m_per_s": 6.89, "resistivity_times_mean_free_path_1e-16_ohm_m2": 16.7, "lowest_plasma_frequency_eV": 3.91, "highest_plasma_frequency_eV": 5.59, "resistivity_times_mean_free_path_along_best_axis_1e-16_ohm_m2": 14.2, "resistivity_times_mean_free_path_along_worst_axis_1e-16_ohm_m2": 18.5}, "ground_state": {"method": "r²SCAN", "program": "dft", "energy_above_hull_meV_per_atom": 42, "magnetic_order": "none"}, "notes_on_the_results": {"notes": ["The plasma frequency is 5.59 eV along c, 4.54 along b and 3.91 along a, with a root mean square of 4.73. On their own k-mesh, these sums have 0.38 states per eV and atom at the Fermi level.", "The resistivity times λ is 14.2 × 10⁻¹⁶ Ω m² along c, 18.3 along a and 18.5 along b, with a harmonic mean of 16.7."]}, "run_times": {"this_property": ["r²SCAN single point with band energies, 3 runs (5 atoms, 400 k-points): from 21 s (bands at 130 k-points) to 34 s (bands at 320 k-points) on 4 vCPUs (AMD EPYC), summing to 88 s.", "BoltzTraP2, band interpolation and Boltzmann transport, 2 runs (5 atoms, 3 bands): 7 s (322 irreducible k-points) and 8 s (130 irreducible k-points) on 4 vCPUs (AMD EPYC).", "Together these used 6.9 vCPU-minutes."]}}